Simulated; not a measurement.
{"formula": "Mg2ZrNi", "space_group": "P4mm", "property": "magnetic ground state among collinear orders", "method": {"name": "r²SCAN", "program": "dft", "known_error": "On metals with no moment on V to Ni or in an f shell in our tests, it told rightly whether a magnet has a net moment or is an antiferromagnet in 4 of 7, gave moments to 7 of 18 that have no magnetic order, and made weak magnets' moments several times too large. Its competing phases and elements may have used any of our builds. Put on one zero, their energies agreed within 0.13 meV per atom in nine of ten, but about one magnetic run in fifty ended in another state."}, "notes": ["The moments are spins alone, and a site's is that within a sphere whose radius is about 0.4 of its atom's shortest bond.", "The polarisation is averaged over about 0.1 eV.", "Moments that are too large can reverse the polarisation's sign, as they do in iron.", "In our tests r²SCAN made most magnetic metals' net moments too large, a few by over half. A weak moment can be several times too large, and even a large one may not be real."], "caution": "Some of these results are doubtful; see the notes after them.", "structure": {"cell": {"a": 3.108, "c": 7.824}, "sites": [["Mg", "1a", 0, 0, 0], ["Mg", "1b", 0.5, 0.5, 0.2941], ["Zr", "1a", 0, 0, 0.6006], ["Ni", "1b", 0.5, 0.5, 0.7961]], "relaxed_in": "r²SCAN", "starting_structure": "a calculated one from the Alexandria database"}, "values": {"magnetic_order": "ferromagnetic", "kind_of_order_is_decided_in_this_method": false, "net_moment_μB_per_formula_unit": 0.42, "magnetisation_T": 0.064, "site_moments_μB": {"Zr": 0.16, "Ni": 0.11}, "spin_polarisation_at_fermi_level_percent": 0, "list_of_orders": [{"order": "parallel spins", "energy_meV_per_magnetic_atom": 0}, {"order": "no moments", "energy_meV_per_magnetic_atom": 3.7}]}, "ground_state": {"method": "r²SCAN", "program": "dft", "energy_above_hull_meV_per_atom": 109}, "notes_on_the_results": {"notes": ["By their coarse meshes of k-points, the list's energies can be several meV off.", "The magnetic order is undecided, since the lowest states are too close to rank with confidence. One of them has no moments, and the values are for another. DFT often gives a metal weak moments that the real one lacks, so this one's may not be real.", "No state is clearly lower than this one, of those found from eight collinear starts. The list's distances and energies, per Zr or Ni atom, are from rougher runs with fewer k-points, on the structure relaxed from parallel spins. With the two compared states relaxed and with the full k-points, the best other state lies 3.3 meV per Zr or Ni atom higher. One rougher run, whose opposed spins are slight within the atomic spheres, ended level with parallel spins, and isn't counted among the other states."]}}